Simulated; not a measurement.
{"formula": "Ta2WTe2Se4", "space_group": "P3m1", "property": "magnetic moments under pressure", "method": {"name": "r²SCAN+rVV10, from cells of slightly less and more volume with the shape and atoms relaxed, at 0 K", "program": "dft", "known_error": "In our tests of r²SCAN on three strongly magnetic metals, the net moment's fall with pressure was within 12% of the measured one in two of them, but three times too small in YFe₂, and in 29 crystals whose d ln m/d ln V was 1 or more, another meta-GGA found no magnetic order in half, and typically differed by a factor of two in the rest."}, "notes": ["Its molecules, chains or layers are only weakly bound to one another, so the modulus, and any slope per GPa, is rough.", "The values leave out spin–orbit coupling.", "The remaining notes are on the crystal's structure and ground state.", "The magnetic orders were compared without spin–orbit coupling, which is strong on Ta, and can change which is lowest.", "r²SCAN+rVV10 can give a metal moments that are too large, or that the real one lacks, and can choose the wrong order."], "caution": "Some of these results are doubtful; see the notes after them.", "values": {"log_moment_slope_with_log_volume": 0.8, "hydrostatic_bulk_modulus_GPa": 32.7}, "structure": {"cell": {"a": 3.479, "c": 20.732}, "sites": [["Ta", "1a", 0, 0, 0], ["Ta", "1b", "1/3", "2/3", 0.3131], ["W", "1a", 0, 0, 0.6411], ["Te", "1b", "1/3", "2/3", 0.553], ["Te", "1b", "1/3", "2/3", 0.7291], ["Se", "1a", 0, 0, 0.2332], ["Se", "1a", 0, 0, 0.3931], ["Se", "1b", "1/3", "2/3", 0.0799], ["Se", "1b", "1/3", "2/3", 0.9199]], "relaxed_in": "r²SCAN+rVV10", "starting_structure": "a calculated one from the Alexandria database"}, "ground_state": {"method": "r²SCAN+rVV10", "program": "dft", "energy_above_hull_meV_per_atom": 22, "magnetic_order": "ferromagnetic", "kind_of_order_is_decided_in_this_method": false}, "notes_on_the_results": {"notes": ["With 2% less and more volume (steps of 0.02 in ln V), and the shape and atoms relaxed, in the same magnetic order, the pressure changes by +0.74 and −0.57 GPa, which is a bulk modulus of 32.7 GPa. Each 1% of volume changes a by 0.15% and c by 0.70%.", "The integral of the spin density's size, which is 0.19 μB per atom, changes by −1.71% when squeezed and by +1.48% when stretched, so d ln m/d ln V is 0.80. The net moment changes by −0.024 and +0.024 μB per formula unit.", "Its elastic constants didn't settle whether the structure is mechanically stable, and these results are for it with its symmetry kept.", "The remaining notes are on the crystal's structure and ground state.", "The magnetic order is undecided, since the lowest states are too close to rank with confidence."]}, "run_times": {"this_property": ["r²SCAN+rVV10 relaxation in a fixed cell, 7 runs (9 atoms, 450 k-points, spin-polarised): from 25 s (1 step) to 63 s (4 steps) on 16 vCPUs (AMD EPYC), summing to 5.0 min."]}}